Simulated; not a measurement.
{"material": "amorphous Hf₀.₇Ta₀.₃O₂.₁₅ on monolayer MoSe₂", "family": "amorphous insulators on monolayer channels", "design": {"channel": "MoSe2", "host": "Hf", "guest": "Ta", "share": 0.3, "nitrogen": 0}, "what": "one periodic stack of amorphous Hf₀.₇Ta₀.₃O₂.₁₅ and monolayer MoSe₂, with two interfaces", "formula": "Hf28Mo12Ta12H8O90Se24", "method": "A stack is periodic, with one perfect trigonal prismatic sheet of 12 formula units between the two faces of a film of the insulator. The film was melted and quenched alone by the learned potential PET-MAD, with every mass set to 25 u, and four hydrogens on each face, which extra anions balance (two H₂O in an oxide). Restraints kept it within 21 Å, the anions apart, and each hydrogen on an anion near its face. That potential, with D3's dispersion, laid the sheet on the film and set the stack's height. Then r²SCAN+rVV10 relaxed its atoms for up to about eight steps at Γ, and r²SCAN at one other k-point lined up the sheet and the film's middle by the potentials at their atoms. The insulator's edges are medians over 6 cells of the glass alone, which PET-MAD quenched and r²SCAN relaxed. They are from PBE0 with 1/ε∞ of exact exchange, in one snapshot of PET-MAD's zero-point and 300 K vibrations. The sheet is cut from the 2H crystal, as r²SCAN+rVV10 relaxes that. Its edges are the free sheet's in HSE06, each moved as spin–orbit coupling moves r²SCAN's. The code is our DFT code, but for the crystal, the spin–orbit shifts and the glass's ε∞, which are VASP's.", "check_against_measurements": {"summary": "This method failed its check, against 20 barriers for holes by photoemission on MoS₂ and WS₂ of one or more layers. A change of insulator was 1.31 eV off (root mean square), where 0.5 was allowed and predicting no change gives 1.28. The values were 1.0 eV off, and the worst, one each of TiO₂ and ZnO, 2.5 eV. Three changes of channel on silica were 0.95 eV off, against 0.57. Six conduction edges by internal photoemission were from 0.4 eV too low to 1.4 eV too high. These figures are from before hydrogen was tethered to the anions in the melt. The channel's gap, which the barrier for electrons subtracts, is unchecked, as are the density, the permittivity and the bonds.", "properties": {}}, "caveats": ["The barriers rest on the dipoles of the film's faces, which the potential and the assumed amount of hydrogen set, and the standard errors leave that out. The potential feels no long-range field, and nothing keeps a film unpolarised. So a stack's barriers are for the film's middle, between faces whose own can differ by 2 eV. An insulator that is grown on a sheet may meet it quite differently, and its screening of the sheet's gap isn't included.", "A stack has a gap if r²SCAN gives it over 0.3 eV at its one k-point. The others are averaged in, and the mean is unsound if they are the majority.", "By our own rule, a cell is partly crystallised if its cations' strongest Bragg peak is over half a perfect crystal's. Glassy ones have 0.15 to 0.4 of it, and some lie between.", "The hybrid's gaps of these glasses can miss those of real films by about 2 eV either way. Silica's is 9.9 eV against a measured 8.9 (Afanas'ev and Stesmans, 2000).", "The quick quench leaves defects in some films, such as molecules of water, or silicon with under four anions."], "this_stack": {"electron_barrier_ev": 1.75, "hole_barrier_ev": 2.21, "r2scan_gap_at_one_k_point_ev": 2.005}, "mean_of_all_stacks": {"electron_barrier_ev": 1.272, "hole_barrier_ev": 2.693, "percent_with_a_gap": 100.0}, "partly_crystallised": false, "strongest_bragg_peak_of_the_cations": 0.275, "closest_pair_across_without_hydrogen": {"atoms": "Se–O", "angstrom": 3.17}, "hydrogens_on_no_anion": 0, "oxygens_with_two_or_more_hydrogens": 0, "quench_ps": 13.8, "structure_from_learned_potential": {"lattice_angstrom": [[11.46, 0.0, 0.0], [-5.73, 9.924, 0.0], [0.0, 0.0, 26.472]], "sites_fractional": [["Mo", 0.1663, 0.6821, 0.0544], ["Se", 0.8331, 0.3494, 0.9916], ["Se", 0.833, 0.3478, 0.1168], ["Mo", 0.3327, 0.0157, 0.0544], ["Se", 0.9996, 0.6819, 0.9921], ["Se", 0.0002, 0.6821, 0.1169], ["Mo", 0.1667, 0.182, 0.054], ["Se", 0.8337, 0.8484, 0.9919], ["Se", 0.8336, 0.8496, 0.1171], ["Mo", 0.3331, 0.5155, 0.0541], ["Se", 0.0002, 0.1819, 0.9913], ["Se", 0.0001, 0.182, 0.1163], ["Mo", 0.4989, 0.8478, 0.0537], ["Se", 0.1665, 0.5157, 0.9916], ["Se", 0.166, 0.5152, 0.1166], ["Mo", 0.5003, 0.3519, 0.0546], ["Se", 0.1666, 0.0149, 0.9918], ["Se", 0.1668, 0.0161, 0.1169], ["Mo", 0.6672, 0.6826, 0.0545], ["Se", 0.3335, 0.3492, 0.9915], ["Se", 0.3321, 0.3491, 0.1169], ["Mo", 0.8336, 0.0151, 0.0542], ["Se", 0.5004, 0.6816, 0.9915], ["Se", 0.4995, 0.6825, 0.1167], ["Mo", 0.6671, 0.1829, 0.0539], ["Se", 0.3321, 0.8487, 0.9918], ["Se", 0.3334, 0.8491, 0.1167], ["Mo", 0.8333, 0.5156, 0.0546], ["Se", 0.4998, 0.1857, 0.9929], ["Se", 0.5007, 0.1841, 0.1158], ["Mo", 0.0002, 0.8488, 0.0546], ["Se", 0.6675, 0.5164, 0.992], ["Se", 0.6674, 0.5168, 0.1173], ["Mo", 0.9997, 0.3484, 0.054], ["Se", 0.667, 0.0155, 0.9917], ["Se", 0.6645, 0.0146, 0.1154], ["Hf", 0.3933, 0.278, 0.4653], ["Hf", 0.9138, 0.817, 0.472], ["O", 0.1815, 0.222, 0.4678], ["O", 0.2816, 0.9571, 0.3295], ["O", 0.1203, 0.9125, 0.4706], ["O", 0.7261, 0.9318, 0.2919], ["O", 0.6933, 0.0356, 0.6656], ["O", 0.2625, 0.2037, 0.7211], ["Hf", 0.3738, 0.3824, 0.8333], ["Hf", 0.0717, 0.184, 0.4038], ["O", 0.957, 0.1029, 0.7063], ["O", 0.8316, 0.3849, 0.4463], ["O", 0.9, 0.3967, 0.3526], ["Hf", 0.4266, 0.7624, 0.5281], ["O", 0.7406, 0.6789, 0.4442], ["O", 0.3643, 0.4652, 0.4688], ["O", 0.5074, 0.0646, 0.8979], ["Ta", 0.5082, 0.9479, 0.6527], ["O", 0.5809, 0.3544, 0.7248], ["O", 0.8109, 0.9232, 0.491], ["O", 0.9095, 0.0767, 0.7999], ["O", 0.5377, 0.8792, 0.4679], ["O", 0.4866, 0.7673, 0.6807], ["O", 0.2258, 0.1947, 0.8293], ["O", 0.7189, 0.8888, 0.7342], ["O", 0.4113, 0.8171, 0.6007], ["O", 0.8248, 0.4611, 0.6571], ["O", 0.3536, 0.1073, 0.4294], ["O", 0.1007, 0.7398, 0.5566], ["Ta", 0.7264, 0.9936, 0.4499], ["O", 0.492, 0.1901, 0.5075], ["O", 0.1345, 0.5845, 0.3943], ["O", 0.0044, 0.982, 0.6362], ["O", 0.6161, 0.0189, 0.7892], ["Hf", 0.4685, 0.0336, 0.4619], ["O", 0.4464, 0.88, 0.3121], ["O", 0.9651, 0.6597, 0.4649], ["Hf", 0.6874, 0.297, 0.3738], ["O", 0.5658, 0.5606, 0.6818], ["Ta", 0.4056, 0.3688, 0.6957], ["O", 0.7685, 0.5126, 0.3653], ["Ta", 0.6968, 0.3198, 0.7665], ["O", 0.6943, 0.1649, 0.3081], ["Ta", 0.4801, 0.0221, 0.8275], ["O", 0.1423, 0.5676, 0.829], ["O", 0.4512, 0.3038, 0.6384], ["Hf", 0.7645, 0.2732, 0.6327], ["O", 0.4649, 0.5742, 0.3766], ["O", 0.1777, 0.6361, 0.3001], ["O", 0.8201, 0.0981, 0.2143], ["O", 0.6992, 0.9052, 0.3883], ["O", 0.8173, 0.5035, 0.7628], ["O", 0.7482, 0.8142, 0.6399], ["Hf", 0.0345, 0.6255, 0.6817], ["Hf", 0.7747, 0.0815, 0.7422], ["O", 0.3239, 0.993, 0.7963], ["O", 0.5545, 0.1225, 0.6147], ["Hf", 0.6314, 0.5618, 0.3914], ["O", 0.3345, 0.5145, 0.866], ["O", 0.029, 0.4687, 0.7213], ["O", 0.987, 0.903, 0.292], ["Ta", 0.7772, 0.8692, 0.5741], ["O", 0.933, 0.1125, 0.3402], ["O", 0.6991, 0.7103, 0.3353], ["O", 0.1463, 0.2573, 0.594], ["Hf", 0.9486, 0.5741, 0.3983], ["O", 0.603, 0.7758, 0.5515], ["Hf", 0.4736, 0.0692, 0.2999], ["O", 0.5494, 0.7163, 0.8165], ["Hf", 0.23, 0.3739, 0.5298], ["Hf", 0.3312, 0.6135, 0.6383], ["O", 0.4485, 0.6523, 0.2715], ["O", 0.2693, 0.6481, 0.481], ["O", 0.6973, 0.1137, 0.4985], ["O", 0.4087, 0.9684, 0.702], ["O", 0.9069, 0.7139, 0.6707], ["O", 0.9676, 0.942, 0.4064], ["O", 0.3575, 0.6463, 0.7602], ["Ta", 0.8617, 0.2884, 0.4963], ["Ta", 0.994, 0.1509, 0.6301], ["O", 0.1901, 0.1389, 0.3681], ["O", 0.0713, 0.7615, 0.3681], ["O", 0.5571, 0.3756, 0.4222], ["O", 0.752, 0.7012, 0.7448], ["O", 0.1607, 0.8382, 0.6598], ["O", 0.8107, 0.3248, 0.5597], ["O", 0.2934, 0.8694, 0.4199], ["O", 0.1612, 0.6027, 0.6403], ["Ta", 0.8296, 0.1316, 0.2855], ["O", 0.6133, 0.1155, 0.4078], ["O", 0.0572, 0.9481, 0.7454], ["O", 0.1322, 0.3331, 0.779], ["O", 0.5161, 0.3924, 0.8754], ["O", 0.2451, 0.0357, 0.5811], ["O", 0.122, 0.7248, 0.7457], ["Hf", 0.1775, 0.9713, 0.3941], ["O", 0.9017, 0.8127, 0.5515], ["Hf", 0.879, 0.8713, 0.702], ["O", 0.4428, 0.0736, 0.2288], ["Ta", 0.0366, 0.4208, 0.7848], ["Hf", 0.4233, 0.1853, 0.5793], ["O", 0.373, 0.3112, 0.54], ["O", 0.3045, 0.4449, 0.6718], ["O", 0.8536, 0.2893, 0.7967], ["Hf", 0.542, 0.7603, 0.3305], ["O", 0.9854, 0.3054, 0.2727], ["O", 0.7231, 0.2249, 0.7139], ["O", 0.576, 0.2231, 0.819], ["Hf", 0.1077, 0.1408, 0.7702], ["Hf", 0.3007, 0.5516, 0.4182], ["O", 0.3577, 0.8974, 0.5176], ["O", 0.163, 0.3796, 0.3769], ["O", 0.4457, 0.462, 0.7657], ["O", 0.894, 0.1674, 0.4409], ["Hf", 0.5591, 0.6916, 0.7376], ["Ta", 0.3381, 0.6564, 0.8278], ["O", 0.0494, 0.3579, 0.5094], ["Hf", 0.0839, 0.8712, 0.5989], ["Hf", 0.1691, 0.7638, 0.4877], ["Hf", 0.0753, 0.4451, 0.3249], ["O", 0.387, 0.7293, 0.3805], ["Hf", 0.2161, 0.9122, 0.7319], ["Hf", 0.7329, 0.5512, 0.7005], ["O", 0.3324, 0.5618, 0.5658], ["O", 0.8576, 0.0608, 0.5801], ["O", 0.5304, 0.2448, 0.3314], ["Hf", 0.856, 0.8991, 0.338], ["Ta", 0.262, 0.7778, 0.3498], ["O", 0.9339, 0.2732, 0.6432], ["O", 0.3972, 0.8321, 0.8506], ["H", 0.4581, 0.1411, 0.2042], ["H", 0.3966, 0.6746, 0.2491], ["H", 0.7668, 0.0045, 0.2051], ["H", 0.0654, 0.9116, 0.276], ["H", 0.8916, 0.0861, 0.8347], ["H", 0.5512, 0.3318, 0.8721], ["H", 0.4663, 0.989, 0.9208], ["H", 0.6208, 0.742, 0.8405]]}, "structure_after_r2scan": {"lattice_angstrom": [[11.46, 0.0, 0.0], [-5.73, 9.924, 0.0], [0.0, 0.0, 26.472]], "sites_fractional": [["Mo", 0.1665, 0.7307, 0.0558], ["Se", 0.8341, 0.3989, 0.9926], ["Se", 0.8348, 0.3991, 0.1182], ["Mo", 0.3341, 0.0659, 0.0559], ["Se", 0.0007, 0.7319, 0.9928], ["Se", 0.0005, 0.7316, 0.1185], ["Mo", 0.1679, 0.2325, 0.0553], ["Se", 0.8349, 0.8994, 0.993], ["Se", 0.8343, 0.8982, 0.1177], ["Mo", 0.3342, 0.5657, 0.0552], ["Se", 0.0012, 0.2323, 0.9925], ["Se", 0.0021, 0.2334, 0.1183], ["Mo", 0.5017, 0.8991, 0.0556], ["Se", 0.1676, 0.5655, 0.9924], ["Se", 0.1677, 0.5648, 0.1184], ["Mo", 0.5011, 0.4002, 0.0554], ["Se", 0.1682, 0.0656, 0.9927], ["Se", 0.1676, 0.0661, 0.1185], ["Mo", 0.6672, 0.7317, 0.0553], ["Se", 0.3345, 0.3989, 0.9924], ["Se", 0.3341, 0.3994, 0.1182], ["Mo", 0.8349, 0.0665, 0.0558], ["Se", 0.501, 0.7325, 0.9924], ["Se", 0.501, 0.7321, 0.1183], ["Mo", 0.6679, 0.2323, 0.0555], ["Se", 0.3328, 0.8975, 0.9941], ["Se", 0.3341, 0.8982, 0.1184], ["Mo", 0.8338, 0.5657, 0.0554], ["Se", 0.5009, 0.2331, 0.9931], ["Se", 0.5015, 0.2339, 0.1178], ["Mo", 0.0019, 0.899, 0.0556], ["Se", 0.6675, 0.5657, 0.9923], ["Se", 0.6676, 0.5661, 0.1183], ["Mo", 0.0014, 0.3991, 0.0553], ["Se", 0.6691, 0.0661, 0.993], ["Se", 0.6675, 0.0659, 0.1185], ["Hf", 0.3684, 0.2527, 0.4577], ["Hf", 0.9258, 0.8131, 0.4696], ["O", 0.1511, 0.1971, 0.477], ["O", 0.2903, 0.9478, 0.3271], ["O", 0.1263, 0.9031, 0.4671], ["O", 0.7372, 0.9113, 0.2942], ["O", 0.6882, 0.024, 0.6652], ["O", 0.2592, 0.1905, 0.7191], ["Hf", 0.3802, 0.3709, 0.8337], ["Hf", 0.0662, 0.1745, 0.4093], ["O", 0.9517, 0.0884, 0.7049], ["O", 0.8254, 0.3626, 0.4441], ["O", 0.913, 0.3885, 0.3495], ["Hf", 0.4229, 0.7449, 0.528], ["O", 0.7973, 0.7061, 0.4137], ["O", 0.3361, 0.439, 0.4669], ["O", 0.4946, 0.0622, 0.8974], ["Ta", 0.5031, 0.9359, 0.6515], ["O", 0.5777, 0.3376, 0.7222], ["O", 0.802, 0.898, 0.4888], ["O", 0.9065, 0.0635, 0.799], ["O", 0.5346, 0.8567, 0.4678], ["O", 0.4836, 0.7552, 0.6799], ["O", 0.2274, 0.1863, 0.8275], ["O", 0.715, 0.876, 0.7331], ["O", 0.4086, 0.8048, 0.5995], ["O", 0.8214, 0.448, 0.6573], ["O", 0.3694, 0.0925, 0.4231], ["O", 0.1023, 0.7306, 0.5546], ["Ta", 0.7191, 0.9772, 0.4494], ["O", 0.484, 0.1717, 0.5043], ["O", 0.1368, 0.5756, 0.3917], ["O", 0.001, 0.9675, 0.6348], ["O", 0.6146, 0.0137, 0.7895], ["Hf", 0.4675, 0.0176, 0.4609], ["O", 0.4533, 0.8671, 0.3086], ["O", 0.9659, 0.6459, 0.4631], ["Hf", 0.7107, 0.2673, 0.3713], ["O", 0.5643, 0.5486, 0.6818], ["Ta", 0.405, 0.3552, 0.6945], ["O", 0.7577, 0.4727, 0.3655], ["Ta", 0.6929, 0.3059, 0.7672], ["O", 0.7075, 0.1453, 0.3075], ["Ta", 0.4738, 0.0096, 0.8279], ["O", 0.1442, 0.5572, 0.8288], ["O", 0.4495, 0.2967, 0.6351], ["Hf", 0.7555, 0.2583, 0.6333], ["O", 0.4721, 0.5696, 0.377], ["O", 0.1823, 0.6271, 0.2973], ["O", 0.8356, 0.0695, 0.2152], ["O", 0.6953, 0.8804, 0.389], ["O", 0.8081, 0.491, 0.7644], ["O", 0.7472, 0.8008, 0.6387], ["Hf", 0.031, 0.6109, 0.6803], ["Hf", 0.7704, 0.0669, 0.7419], ["O", 0.3177, 0.9758, 0.7956], ["O", 0.5473, 0.1087, 0.6143], ["Hf", 0.6365, 0.547, 0.3842], ["O", 0.3368, 0.5015, 0.8641], ["O", 0.019, 0.4535, 0.7208], ["O", 0.0417, 0.9323, 0.321], ["Ta", 0.7765, 0.8538, 0.5724], ["O", 0.9347, 0.0905, 0.3437], ["O", 0.6953, 0.6875, 0.3253], ["O", 0.146, 0.2452, 0.5973], ["Hf", 0.9485, 0.5646, 0.395], ["O", 0.6001, 0.7597, 0.5518], ["Hf", 0.4833, 0.0557, 0.298], ["O", 0.5504, 0.7058, 0.8157], ["Hf", 0.2177, 0.3545, 0.5305], ["Hf", 0.3305, 0.6009, 0.6376], ["O", 0.4376, 0.6288, 0.271], ["O", 0.2666, 0.6341, 0.4796], ["O", 0.6916, 0.092, 0.502], ["O", 0.4034, 0.9534, 0.7015], ["O", 0.9032, 0.7, 0.671], ["O", 0.9833, 0.958, 0.4121], ["O", 0.3564, 0.6352, 0.7597], ["Ta", 0.8499, 0.2716, 0.4986], ["Ta", 0.9885, 0.1359, 0.6295], ["O", 0.2278, 0.1658, 0.3879], ["O", 0.0706, 0.7466, 0.3647], ["O", 0.5379, 0.393, 0.4305], ["O", 0.7484, 0.6897, 0.7445], ["O", 0.1566, 0.8238, 0.6587], ["O", 0.7935, 0.3122, 0.5598], ["O", 0.2888, 0.8524, 0.4175], ["O", 0.1598, 0.5882, 0.6402], ["Ta", 0.8438, 0.1097, 0.2856], ["O", 0.6248, 0.0858, 0.4093], ["O", 0.0545, 0.9368, 0.7445], ["O", 0.1203, 0.3171, 0.7768], ["O", 0.5229, 0.3869, 0.8773], ["O", 0.2447, 0.0246, 0.5801], ["O", 0.1168, 0.7103, 0.7448], ["Hf", 0.1824, 0.9684, 0.3886], ["O", 0.9026, 0.7986, 0.5493], ["Hf", 0.8762, 0.8583, 0.7012], ["O", 0.4651, 0.0759, 0.2271], ["Ta", 0.0327, 0.4121, 0.7848], ["Hf", 0.42, 0.1777, 0.5749], ["O", 0.3612, 0.2913, 0.5351], ["O", 0.3051, 0.4354, 0.6727], ["O", 0.8504, 0.2852, 0.7997], ["Hf", 0.5431, 0.7446, 0.3269], ["O", 0.9987, 0.2854, 0.2738], ["O", 0.7255, 0.215, 0.7144], ["O", 0.5641, 0.2111, 0.8172], ["Hf", 0.1071, 0.1309, 0.7695], ["Hf", 0.3001, 0.5418, 0.416], ["O", 0.3565, 0.8825, 0.5157], ["O", 0.1619, 0.3684, 0.3767], ["O", 0.4455, 0.4468, 0.7654], ["O", 0.8872, 0.1534, 0.4431], ["Hf", 0.5564, 0.6795, 0.7366], ["Ta", 0.3396, 0.6451, 0.8275], ["O", 0.0339, 0.3411, 0.5147], ["Hf", 0.0838, 0.8599, 0.5974], ["Hf", 0.1691, 0.7493, 0.4853], ["Hf", 0.0866, 0.4355, 0.3217], ["O", 0.3908, 0.7208, 0.378], ["Hf", 0.2105, 0.8972, 0.731], ["Hf", 0.7304, 0.5383, 0.7013], ["O", 0.3298, 0.5481, 0.5653], ["O", 0.8567, 0.045, 0.5775], ["O", 0.5427, 0.2213, 0.3371], ["Hf", 0.8492, 0.8707, 0.3487], ["Ta", 0.2655, 0.7663, 0.3478], ["O", 0.9241, 0.256, 0.6402], ["O", 0.3987, 0.8215, 0.851], ["H", 0.4762, 0.145, 0.2037], ["H", 0.3869, 0.6483, 0.247], ["H", 0.7856, 0.9757, 0.2055], ["H", 0.0635, 0.8878, 0.2947], ["H", 0.8903, 0.0757, 0.8337], ["H", 0.5549, 0.3234, 0.8772], ["H", 0.444, 0.9884, 0.9207], ["H", 0.62, 0.723, 0.8397]]}, "definitions": "The barrier for holes is the channel's valence edge less the insulator's, and that for electrons is the insulator's conduction edge less the channel's. By our own rule, the glass's valence edge passes over one filled level for every 20 anions, which in oxides usually puts it 0.2 to 0.7 eV under the highest, and with nitrogen can put it further. Its conduction edge passes over up to as many empty levels that are spread over fewer than ten atoms.", "run_times": ["r²SCAN and HSE06 on the channel in our DFT code, 2 runs (3 to 12 atoms): 10 to 58 s each on 16 vCPUs (AMD EPYC).", "melt, quench and vibrations of the glass with PET-MAD, 6 runs (104 atoms): 1,465 to 3,469 s each on 4 vCPUs (AMD EPYC, Intel Xeon).", "r²SCAN relaxation of the glass in our DFT code, 6 runs (104 atoms): 164 to 480 s each on 16 vCPUs (AMD EPYC).", "levels of the glass in our DFT code, once with HSE06 and twice with dielectric-dependent PBE0, 6 runs (104 atoms): 425 to 805 s each on 16 vCPUs (AMD EPYC, Intel Xeon).", "melt and quench of the film with PET-MAD, 16 runs (138 atoms): 1,386 to 2,705 s each on 4 vCPUs (AMD EPYC, Intel Xeon).", "relaxation of the sheet on the film with PET-MAD and D3, 16 runs (174 atoms): 531 to 1,903 s each on 4 vCPUs (AMD EPYC).", "r²SCAN+rVV10 relaxation of the stack in our DFT code, 16 runs (174 atoms): 108 to 209 s each on 16 vCPUs (AMD EPYC, Intel Xeon)."]}